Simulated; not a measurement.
{"property": "adsorption energy", "adsorbate": "HNMe2", "adsorbate_name": "dimethylamine", "adsorbate_formula": "C2H7N", "surface": "Pt(111), with a quarter layer of O in fcc hollows (2×2)", "series": ["Adsorption of HNMe2 on metals with adsorbed O, changing the metal, with its usual cover of O"], "definition": "The energy of the slab with one adsorbate, less those of the relaxed clean slab and the free adsorbate, so that a negative one means binding. It has no zero-point, thermal or spin–orbit term.", "method": "Plane-wave PAW DFT, with a dipole correction and Gaussian smearing of 0.2 eV, extrapolated to none. r²SCAN+rVV10 relaxed the slabs at a cutoff of 570 eV with a shifted 2×2 mesh, and their energies are single points with a Γ-centred 3×3 mesh. rev-vdW-DF2 and vdW-DF2 each relaxed the lowest structure and its references again, with no search of its own (so a looser form may be lower in it) and with the slab scaled to its own lattice, at 510 eV (570 for vdW-DF2). The free adsorbate is in a box, at Γ with 0.01 eV of smearing, relaxed from a conformer that the learned potential OrbMol chose. The DFT code's cutoffs are the middle of a smooth edge, and its single points have its search for lower electronic states. The slab's runs have no spin.", "slab": "The slab was cut from the bulk crystal, with 4 atomic layers. The lowest 2 are held at the bulk's places. Its cell has 64 Pt and 4 O, and one adsorbate on one side, which is 0.94 per nm².", "search": "The learned potential PET-MAD with D3 and another learned potential proposed poses from 240 starts and 48 further moves. DFT took a few steps in 8 trials, and went on to relax 3. The search was for the whole molecule, and didn't look for its reactions, whose products may lie much lower. Starts were put in contact, so a barrier may lie between the gas and a structure here.", "known_errors": "This sort of face wasn't checked against measurements. On others r²SCAN+rVV10 mostly bound small adsorbates too strongly, with mean errors of 23% for atoms, radicals and CO on bare metals, 31% for other molecules there and 41% on bare conducting compounds. Against the RPA on its own structures, on Cu, Ru, Mo and TiN, r²SCAN+rVV10 bound molecules more strongly by 0.42 eV on average (44%, in 38 cases), and atoms and radicals by 0.45 eV (12%, in 17). rev-vdW-DF2 did so by 21% and 13%. In 70 random cases, two searches that were at least as thorough as this one differed by over 0.05 eV in five (by up to 1.2 eV, or about 50%), and in a sixth only one of them found a minimum with the molecule whole. So a lower structure is missed in a few per cent or more. In 25 cases, 1.3 to 2 times the area moved the energy by 0.02 eV on average (1%), and 0.19 at most. On ten metallic faces two more held layers moved CO's and O's energies by 0.06 eV on average (2%), and by 0.13 at most.", "adsorption_energy_eV": {"r²SCAN+rVV10": -1.58, "rev-vdW-DF2": -1.37, "vdW-DF2": -1.09}, "agreement": "The 3 functionals agree on the sign. They span 0.49 eV, or 31% of r²SCAN+rVV10's value.", "log10_of_the_desorption_rate_per_s": {"about": "Only an estimate, which takes the binding energy for the barrier. Its prefactor of 1e16 per second is assumed, and could be off by two or three powers of ten. Each 0.1 eV of error in the energy is about another, and r²SCAN+rVV10 mostly binds too strongly, so the true rate is probably higher, and may lie outside the range. A reaction may come first.", "150 °C": {"r²SCAN+rVV10": -3, "range_over_the_functionals": [-3, 3]}, "300 °C": {"r²SCAN+rVV10": 2, "range_over_the_functionals": [2, 6]}}, "in_r²SCAN+rVV10": {"geometry": {"about": "A bond here is a distance within 0.4 Å of the sum of two covalent radii, or 0.3 Å with H.", "binding": "Its N is bonded to 1 Pt of the surface.", "bonds_to_the_surface": {"adsorbate N (which had bonds to 2 C and 1 H) to surface Pt": {"ang": [2.18], "bond_index_ICOBI": [0.36]}}, "height_of_its_lowest_N_over_the_outermost_O_ang": 1.11, "its_most_changed_bonds_free_and_adsorbed_ang": {"C–N": [[1.452, 1.482], [1.452, 1.481]]}, "angles_free_and_adsorbed_deg": {"at its bonded N": [[109.4, 109.4, 112.1], [107.9, 108.0, 108.6]]}, "largest_move_in_the_slab_but_for_H_ang": {"Pt": 0.21}, "shortest_distance_to_its_periodic_images_ang": 6.91}, "parts_of_the_energy_eV": {"straining_the_slab": 0.17, "straining_the_adsorbate": 0.07, "joining_the_two_in_those_shapes": -1.82}, "rVV10's_term_within_the_whole_eV": -0.44, "bader_charges_e": {"net_on_the_adsorbate's_atoms": 0.3, "at_its_closest_bonds_before_and_after": {"adsorbate N (which had bonds to 2 C and 1 H)": [-1.03, -0.98], "surface Pt": [-0.06, 0.12]}}, "dipole_of_the_free_adsorbate_debye": 0.97, "work_function_clean_and_covered_eV": [5.89, 4.67], "d_band_centre_of_the_clean_site_from_the_fermi_level_eV": {"Pt": -2.42}, "other_relaxed_structures": [{"binding": "Its N is bonded to 1 Pt of the surface. It donates 1 hydrogen bond.", "closest_bonds": ["adsorbate N (which had bonds to 2 C and 1 H) to surface Pt, 2.18 Å"], "energy_from_the_same_zero_eV": -1.56}, {"binding": "1 of its H is bonded to 1 Pt of the surface. It donates 1 hydrogen bond.", "closest_bonds": ["adsorbate H (which had bonds to 1 C) to surface Pt, 1.81 Å"], "energy_from_the_same_zero_eV": -0.91}], "structure": {"about": "In Å, from the slab's nearest atom, with z along the outward normal.", "cell_ang": [[11.102, 0.0, 0.0], [-5.551, 9.615, 0.0], [0.0, 0.0, 29.0]], "adsorbate": ["C -1.00 -0.81 2.85", "N 0.07 -0.03 2.18", "C 0.19 1.28 2.85", "H -1.02 -1.82 2.47", "H -0.80 -0.83 3.93", "H -1.95 -0.32 2.67", "H 0.95 -0.53 2.30", "H 1.05 1.82 2.46", "H 0.32 1.12 3.93", "H -0.72 1.85 2.67"], "nearest_atoms_of_the_slab": ["Pt 0.00 0.00 0.00", "O 0.02 -3.23 1.06", "O 2.81 1.60 1.06", "O -2.76 1.60 1.07", "Pt 1.37 2.44 -0.13", "Pt -1.43 -2.41 -0.13", "Pt -1.34 2.44 -0.10", "Pt -2.78 -0.06 -0.10", "Pt 2.80 -0.06 -0.08", "Pt 1.46 -2.39 -0.08"]}}, "as_the_other_functionals_relaxed_it": {"rev-vdW-DF2": {"lattice_longer_by_percent": 0.7, "bond_from_its_N_to_Pt_ang": 2.21}, "vdW-DF2": {"lattice_longer_by_percent": 4.9, "bond_from_its_N_to_Pt_ang": 2.33}}, "orbital_levels_from_the_vacuum_eV": {"about": "An empty level within 1.2 eV of the vacuum is left out.", "r²SCAN+rVV10": {"free_adsorbate": {"highest_filled": -5.28}}}, "runs_below": "They are those on the slab with its adsorbate, and any that ran out of memory. The references' had like inputs, and are left out with their warnings. The first steps were stopped after six on purpose, which the DFT code can call a failure.", "run_times": ["relaxations with a learned potential, and not DFT (78 atoms): 7 s on one shared H100.", "search for poses with the learned potential PET-MAD-S 1.6.0 and D3 (78 atoms): 586 s on 16 vCPUs (Intel Xeon).", "r²SCAN+rVV10 first steps from several poses in the DFT code, 2 runs (78 atoms): 971 to 2,120 s each on 8 vCPUs (Intel Xeon).", "r²SCAN+rVV10 relaxation (78 atoms): 242 s on 8 vCPUs (Intel Xeon).", "r²SCAN+rVV10 single point, 3 runs (78 atoms): 613 to 796 s each on 8 vCPUs (AMD EPYC, Intel Xeon).", "rev-vdW-DF2 relaxation (78 atoms): 121 s on 8 vCPUs (AMD EPYC).", "rev-vdW-DF2 single point (78 atoms): 159 s on 8 vCPUs (Intel Xeon).", "vdW-DF2 relaxation (78 atoms): 307 s on 8 vCPUs (AMD EPYC).", "vdW-DF2 single point (78 atoms): 183 s on 16 vCPUs (Intel Xeon)."]}